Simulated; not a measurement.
{"formula": "Sr2FeCuSn4", "space_group": "Amm2", "property": "Mössbauer parameters", "of": {"nucleus": "119Sn"}, "method": {"name": "r²SCAN", "program": "dft", "known_error": "In our tests its isomer shifts missed 27 measured ones by 0.12 mm/s on average, and its splittings were typically a quarter off, and too large for tin(II)."}, "notes": ["The parameters are for atoms at rest. Velocities are for the γ ray of 23.87 keV. The splitting has the sign of eQVzz, for the excited level's tabulated quadrupole moment Q of −132 mb (Stone, IAEA, INDC(NDS)-0833, 2021). A site's number counts its element's sites in the structure's order.", "The hyperfine field rests on the calculated magnetic order, leaves out its orbital and dipolar parts, and isn't given as a value. At Sb in Pd₂MnSb it was 15% too large (Phys. Rev. C 13, OSTI 7362589).", "The isomer shift is against CaSnO₃ or SnO₂, from the density at the nucleus by a straight line that is fitted to the measured shifts of 27 sites. How well it ranks similar crystals hasn't been tested.", "Spin–orbit coupling is left out, which can move the gradients at and beside Sn. In our tests it moved some heavy elements' by next to nothing, and Bi's in Bi₂Se₃ by over half.", "The gradients are those of the magnetic state, whose order, uneven filling of the orbitals or slight distortion can give a site a gradient or an asymmetry that the structure's symmetry forbids.", "Where the asymmetry is near 1, the signs and Vzz's axis say little.", "The remaining notes are on the crystal's structure and ground state.", "r²SCAN puts the magnetic metals Cr, Fe and Co too low in energy beside many of their compounds, so one that has been made can seem unstable, most of all where that element is among its competing phases.", "r²SCAN can give a metal moments that are too large, or that the real one lacks, and can choose the wrong order."], "values": {"sites": {"Sn1": {"isomer_shift_mm_per_s": 1.94, "quadrupole_splitting_mm_per_s": 1.33, "Vzz_1e21_V_per_m2": -15.3, "asymmetry": 0.54, "Vzz_axis": "along c", "contact_hyperfine_field_T": null}, "Sn2": {"isomer_shift_mm_per_s": 1.94, "quadrupole_splitting_mm_per_s": -0.82, "Vzz_1e21_V_per_m2": 9.79, "asymmetry": 0.3, "Vzz_axis": "along a", "contact_hyperfine_field_T": null}, "Sn3": {"isomer_shift_mm_per_s": 1.94, "quadrupole_splitting_mm_per_s": -0.77, "Vzz_1e21_V_per_m2": 9.17, "asymmetry": 0.3, "Vzz_axis": "along a", "contact_hyperfine_field_T": null}, "Sn4": {"isomer_shift_mm_per_s": 1.98, "quadrupole_splitting_mm_per_s": 1.71, "Vzz_1e21_V_per_m2": -18.4, "asymmetry": 0.87, "Vzz_axis": "along c", "contact_hyperfine_field_T": null}}, "mean_isomer_shift_mm_per_s": 1.95}, "structure": {"cell": {"a": 4.539, "b": 4.688, "c": 19.43}, "sites": [["Sr", "2a", 0, 0, 0], ["Sr", "2b", 0.5, 0, 0.2151], ["Fe", "2a", 0, 0, 0.7881], ["Cu", "2b", 0.5, 0, 0.4343], ["Sn", "2a", 0, 0, 0.3599], ["Sn", "2a", 0, 0, 0.6542], ["Sn", "2b", 0.5, 0, 0.5659], ["Sn", "2b", 0.5, 0, 0.8605]], "relaxed_in": "r²SCAN", "starting_structure": "a calculated one from the Open Quantum Materials Database"}, "ground_state": {"method": "r²SCAN", "program": "dft", "energy_above_hull_meV_per_atom": 96, "magnetic_order": "antiferromagnetic"}, "notes_on_the_results": {"notes": ["At Sn1 the calculation gives a contact hyperfine field of zero.", "At Sn2 the calculation gives a contact hyperfine field of size 7.6 T.", "At Sn3 the calculation gives a contact hyperfine field of size 0.7 T.", "At Sn4 the calculation gives a contact hyperfine field of size 7.7 T.", "By Löwdin's projections, Sn1's valence shell holds 1.45 s and 3.01 p electrons, of which the p orbital along the axis of Vzz holds 1.18 electrons, and the two across it 0.92 each on average; Sn2's valence shell holds 1.34 s and 2.96 p electrons, of which the p orbital along the axis of Vzz holds 0.86 electrons, and the two across it 1.05 each on average; Sn4's valence shell holds 1.45 s and 2.96 p electrons, of which the p orbital along the axis of Vzz holds 1.19 electrons, and the two across it 0.89 each on average. These counts move charge from anions to cations, so they compare only between sites with like neighbours, and to about 0.03 electron. In our tests such counts followed large changes of a gradient, but not always those of about 10%. In a few test crystals an s electron was worth about +3.6 mm/s of shift, and a p electron −0.4."]}, "run_times": {"this_property": ["r²SCAN single point with electric field gradients, 2 runs (16 atoms, spin-polarised): 2.4 min (210 k-points) and 4.7 min (480 k-points) on 16 vCPUs (Intel Xeon).", "r²SCAN single point (16 atoms, 280 k-points, spin-polarised): 4.1 min on 16 vCPUs (Intel Xeon).", "Together these used 3.0 vCPU-hours."]}}